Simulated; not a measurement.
{"material": "amorphous Zn₆₅In₃₀Ga₅ oxide", "family": "amorphous oxide semiconductors", "design": {"base": "Zn", "second": "Ga", "second_percent": 5, "third": "In", "third_percent": 30, "fourth": null, "fourth_percent": 0}, "nominal_atomic_percent": {"Ga": 2.3, "In": 13.79, "O": 54.02, "Zn": 29.89}, "method": "One cell of this glass, which learned potentials quenched from the melt and DFT then relaxed. One cell's values scatter about the glass's. Springs kept the hot anions from pairing. So fast a quench leaves more disorder than a real glass has, and the composition may really crystallise or unmix. VASP then calculated the cells in r²SCAN+rVV10 at one k-point, without spin. A learned potential proposes how the ions follow a strain or a field, and directions in which it slides are pinned. That can leave one cell's modulus a fifth too high. The moduli are Voigt's averages, an upper bound. Neighbours are counted within 1.32 times the cation's usual distance to its three nearest anions, and their means are over the cations. The mean bond length averages each kind of bond's median. The formation energy is from the elements' crystals and molecules, with no correction. The electrons' responses are plain r²SCAN's. The spectrum is of independent electrons on a finer mesh, with the empty bands raised by HSE06's shift. Tauc's line is fitted where α is 30,000 to 200,000 per cm, and no gap is given where it ends well below the cells' lowest transitions. The index is at 633 nm, from ε∞ in a finite field, with that spectrum's dispersion.", "check_against_measurements": {"summary": "Against measurements on dense films and bulk glasses of oxides and oxynitrides, this method's mean error, and its root-mean-square error in a change, were: density 1% low and 5% (45 cases); Young's modulus 18% low and 21% (29 cases); index 1% high and 3% (34 cases); dielectric constant κ 3% low and 37% (76 cases); Tauc gap 13% low and 23% (31 cases, and 1 with no value). Over amorphous materials of all sorts, they were 1% high and 2% for 50 bond lengths, and 1% high and 13% for 53 coordination numbers. No formation energy or thermal conductivity was compared.", "properties": {"density": {"bar": "met", "least_change_taken_as_resolved": "12%"}, "Young's modulus": {"bar": "missed, with an error in a change of 21% (23% among films), against a bar of 11% and 64% for predicting no change", "least_change_taken_as_resolved": "26%"}, "refractive index": {"bar": "missed, with an error in a change of 4.1% among films, against a bar of 3.5% and 19% for predicting no change", "least_change_taken_as_resolved": "7%"}, "dielectric constant κ": {"bar": "missed, with an error in a change of 37% (45% among films), against a bar of 15% and 90% for predicting no change", "least_change_taken_as_resolved": "57%"}, "mean bond length": {"bar": "missed, with an error in a change of 2.7% among films, against a bar of 2% and 22% for predicting no change", "least_change_taken_as_resolved": "4%"}, "mean coordination number": {"bar": "missed, with an error in a change of 13% (15% among films), against a bar of 10% and 69% for predicting no change", "least_change_taken_as_resolved": "17%"}}}, "atoms_in_the_cell": {"Ga": 2, "In": 14, "O": 54, "Zn": 30}, "density_g_per_cm3": 6.085, "youngs_modulus_gpa": 97.969, "mean_coordination": 4.652, "mean_bond_length_angstrom": 2.049, "formation_energy_ev_per_atom": -1.636, "bulk_modulus_gpa": 108.477, "shear_modulus_gpa": 36.299, "failures": [], "structure_from_the_learned_potential": {"cubic_cell_side_angstrom": 10.803, "positions_angstrom": {"Ga": [[8.947, 0.92, 5.986], [1.584, 4.334, 7.978]], "In": [[7.156, 6.179, 7.916], [10.054, 7.871, 9.177], [10.696, 10.108, 3.73], [0.278, 10.146, 0.514], [6.3, 0.718, 7.58], [1.741, 4.924, 4.436], [4.289, 2.586, 4.689], [2.429, 7.207, 6.93], [5.27, 8.938, 2.564], [3.027, 10.526, 5.614], [3.148, 9.929, 8.748], [5.099, 5.736, 4.794], [8.884, 1.261, 10.041], [4.358, 3.217, 7.943]], "O": [[10.605, 4.597, 8.152], [0.721, 3.357, 3.24], [2.448, 1.48, 4.637], [5.625, 1.759, 3.336], [9.595, 4.954, 4.658], [6.207, 7.695, 0.7], [10.719, 1.635, 0.225], [0.213, 4.744, 0.527], [0.912, 8.461, 7.965], [2.131, 10.735, 10.358], [3.512, 5.767, 0.685], [9.886, 10.032, 9.551], [6.05, 6.934, 6.32], [3.164, 8.534, 2.057], [3.639, 8.06, 9.775], [5.274, 10.351, 9.067], [9.575, 9.797, 1.916], [10.162, 2.347, 6.194], [9.854, 10.151, 6.388], [3.18, 6.624, 5.045], [5.054, 3.982, 6.129], [8.949, 7.378, 7.312], [3.616, 8.947, 6.955], [6.817, 9.91, 6.263], [8.89, 6.624, 2.107], [1.092, 6.492, 3.046], [5.579, 6.99, 3.221], [8.576, 6.413, 9.742], [0.633, 6.491, 5.923], [9.445, 8.358, 4.45], [1.464, 9.211, 4.82], [9.36, 0.874, 4.045], [8.38, 1.173, 7.997], [2.752, 5.711, 8.264], [0.546, 7.909, 0.176], [6.644, 4.468, 4.001], [7.443, 1.104, 0.69], [4.875, 10.356, 0.995], [2.83, 2.336, 1.209], [7.242, 1.658, 5.708], [5.704, 2.252, 9.255], [1.338, 0.002, 2.297], [1.808, 0.412, 7.353], [8.517, 3.354, 9.716], [8.034, 4.537, 6.998], [5.634, 5.114, 8.966], [7.113, 9.808, 3.129], [3.603, 4.284, 3.536], [2.003, 3.805, 6.237], [2.499, 3.023, 8.914], [6.51, 4.626, 1.063], [8.716, 3.193, 2.526], [4.472, 1.345, 6.615], [4.649, 9.787, 4.481]], "Zn": [[2.499, 7.542, 0.512], [1.819, 1.839, 2.801], [6.3, 0.265, 4.476], [10.281, 6.663, 4.1], [0.04, 6.418, 1.391], [5.662, 0.899, 10.696], [5.352, 8.899, 10.361], [8.355, 8.406, 2.697], [6.701, 3.09, 2.433], [1.295, 2.003, 6.245], [7.613, 6.358, 0.611], [9.771, 5.547, 6.554], [10.38, 3.214, 1.494], [5.344, 8.659, 5.998], [7.037, 3.585, 5.661], [3.036, 10.487, 1.395], [9.856, 2.964, 4.22], [6.651, 3.788, 10.099], [9.102, 3.115, 7.783], [0.096, 8.419, 6.098], [8.297, 8.762, 6.082], [9.778, 4.796, 9.933], [4.1, 6.103, 9.604], [5.217, 6.07, 1.594], [8.265, 5.078, 3.181], [8.219, 0.496, 2.35], [0.178, 10.441, 7.981], [3.146, 4.129, 1.571], [2.426, 7.851, 3.677], [1.824, 1.964, 10.394]]}}, "structure_relaxed_by_dft": {"cubic_cell_side_angstrom": 10.766, "positions_angstrom": {"Ga": [[8.907, 0.919, 5.976], [1.575, 4.32, 7.95]], "In": [[7.144, 6.169, 7.899], [10.019, 7.841, 9.144], [10.649, 10.075, 3.735], [0.275, 10.098, 0.522], [6.26, 0.735, 7.55], [1.741, 4.916, 4.416], [4.262, 2.585, 4.679], [2.431, 7.178, 6.912], [5.252, 8.914, 2.544], [3.007, 10.488, 5.595], [3.13, 9.889, 8.716], [5.094, 5.723, 4.775], [8.839, 1.238, 10.019], [4.332, 3.256, 7.914]], "O": [[10.564, 4.603, 8.133], [0.723, 3.364, 3.226], [2.428, 1.471, 4.618], [5.575, 1.744, 3.313], [9.549, 4.931, 4.634], [6.197, 7.672, 0.696], [10.678, 1.609, 0.227], [0.26, 4.71, 0.52], [0.923, 8.421, 7.954], [2.117, 10.68, 10.327], [3.492, 5.739, 0.684], [9.829, 9.99, 9.523], [6.071, 6.923, 6.289], [3.163, 8.509, 2.043], [3.636, 8.028, 9.729], [5.256, 10.316, 9.017], [9.532, 9.763, 1.913], [10.128, 2.348, 6.192], [9.823, 10.111, 6.354], [3.189, 6.61, 5.028], [5.041, 3.987, 6.109], [8.933, 7.359, 7.278], [3.608, 8.915, 6.928], [6.79, 9.888, 6.239], [8.867, 6.591, 2.092], [1.097, 6.481, 3.034], [5.605, 6.98, 3.216], [8.544, 6.394, 9.702], [0.649, 6.44, 5.903], [9.404, 8.328, 4.428], [1.451, 9.173, 4.818], [9.327, 0.888, 4.033], [8.34, 1.16, 7.979], [2.795, 5.663, 8.217], [0.539, 7.876, 0.17], [6.61, 4.446, 3.973], [7.392, 1.142, 0.705], [4.863, 10.324, 0.982], [2.848, 2.285, 1.201], [7.203, 1.664, 5.69], [5.666, 2.256, 9.215], [1.326, 10.756, 2.306], [1.8, 0.41, 7.342], [8.502, 3.332, 9.701], [8.005, 4.521, 6.99], [5.628, 5.099, 8.929], [7.085, 9.778, 3.127], [3.593, 4.275, 3.513], [2.019, 3.792, 6.207], [2.48, 2.994, 8.881], [6.479, 4.609, 1.062], [8.682, 3.173, 2.503], [4.435, 1.346, 6.589], [4.614, 9.754, 4.448]], "Zn": [[2.493, 7.52, 0.504], [1.803, 1.831, 2.792], [6.267, 0.268, 4.463], [10.242, 6.641, 4.082], [0.05, 6.384, 1.387], [5.617, 0.914, 10.658], [5.362, 8.874, 10.303], [8.309, 8.367, 2.676], [6.67, 3.051, 2.407], [1.293, 1.997, 6.232], [7.583, 6.318, 0.605], [9.736, 5.512, 6.52], [10.345, 3.187, 1.482], [5.32, 8.63, 5.959], [7.022, 3.585, 5.637], [3.032, 10.489, 1.4], [9.818, 2.952, 4.207], [6.634, 3.769, 10.068], [9.072, 3.102, 7.772], [0.083, 8.37, 6.095], [8.246, 8.715, 6.038], [9.753, 4.778, 9.918], [4.108, 6.088, 9.583], [5.183, 6.044, 1.607], [8.225, 5.054, 3.148], [8.18, 0.503, 2.35], [0.162, 10.413, 7.955], [3.117, 4.099, 1.564], [2.43, 7.842, 3.666], [1.814, 1.945, 10.353]]}}, "run_times": ["melt and quench on the learned potential PET-MAD-S 1.6, 6 runs (98 to 100 atoms): 4,355 to 5,673 s each on 4 vCPUs (Intel Xeon).", "r²SCAN+rVV10 relaxation in VASP, 6 runs (98 to 100 atoms): 714 to 4,183 s each on 16 vCPUs (AMD EPYC, Intel Xeon).", "r²SCAN response to a field in VASP, 4 runs (98 to 100 atoms): 1,656 to 3,720 s each on 16 vCPUs (AMD EPYC, Intel Xeon).", "r²SCAN+rVV10 force constants in VASP, 4 runs (98 to 100 atoms): 1,214 to 2,255 s each on 16 vCPUs (AMD EPYC).", "r²SCAN+rVV10 elastic constants in VASP, 6 runs (98 to 100 atoms): 2,132 to 3,440 s each on 16 vCPUs (AMD EPYC, Intel Xeon).", "HSE06 levels in VASP, 4 runs (98 to 100 atoms): 218 to 446 s each on 16 vCPUs (AMD EPYC, Intel Xeon).", "r²SCAN optical spectrum in VASP, 4 runs (98 to 100 atoms): 1,076 to 3,484 s each on 16 vCPUs (AMD EPYC, Intel Xeon).", "r²SCAN response to a field in VASP (again, by damped steps, as the Born charges had missed their sum rule), 2 runs (98 to 100 atoms): 4,368 to 4,406 s each on 16 vCPUs (AMD EPYC)."]}